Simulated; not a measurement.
{"material": "amorphous Si₀.₆Nb₀.₄O₁.₆N₀.₄ on GaN", "family": "amorphous insulators on GaN and silicon carbide", "design": {"channel": "GaN", "host": "Si", "guest": "Nb", "share": 0.4, "nitrogen": 0.2}, "what": "one cell of amorphous Si₀.₆Nb₀.₄O₁.₆N₀.₄", "formula": "Nb15N15O59Si22", "method": "Quenched from the melt with the learned potential PET-MAD, which also gave the vibrations, and relaxed with its cell in r²SCAN (our DFT code). The gap with vibrations is from one snapshot, so its difference from the gap at rest is noisy. A gap is at Γ. It passes over one filled level for every 20 anions, and up to as many empty ones that are spread over fewer than ten atoms. The optical permittivity is from r²SCAN in VASP.", "check_against_measurements": {"summary": "Barriers for holes were compared with 18 photoemission values from three groups, mostly of simple oxides on GaN. A change of insulator within one group's values was 0.63 eV off, against 1.03 eV for predicting no change, but among the metal oxides alone it was hardly better than predicting no change. Barriers for electrons failed the same check (1.6 eV off, no better than no change), and oxynitrides, the interface's own dipole and the other properties are unchecked.", "properties": {"barrier for holes": {"bar": "missed, with an error in a change of 0.63 eV, where 0.5 was allowed and predicting no change gives 1.03", "least_change_taken_as_resolved": "0.65 eV"}}, "failed": {"barrier for electrons": "an error in a change of 1.63 eV, against a bar of 0.50 and 1.60 for predicting no change"}}, "known_limit": "Against 12 measured cases on GaN and SiC, ten of this method's conduction edges were within about 0.8 eV, as often high as low. MgO's was about 3 eV too low, and that of an oxide of Al and Ti 1.5 eV too high. So a change in the barrier for electrons between insulators was no better than predicting none.", "caveats": ["By our own rule, a cell is partly crystallised if its cations' strongest Bragg peak is over half a perfect crystal's. Glassy ones have 0.15 to 0.4 of it, and some lie between.", "The hybrid's gaps of these glasses can miss those of real films by about 2 eV either way. Silica's is 9.9 eV against a measured 8.9 (Afanas'ev and Stesmans, 2000), and MgO's barriers on GaN are 2.3 eV for holes and 0.1 for electrons, against a measured 1.2 and 2.8 (Supardan and colleagues, 2019)."], "quench_ps": 14.1, "partly_crystallised": false, "density_g_cm3": 3.258, "optical_permittivity_zz": 3.593, "gap_ev": {"r2scan": 2.849, "hse06": 3.746, "dielectric_dependent_pbe0": 4.734, "dielectric_dependent_pbe0_with_vibrations": 4.602}, "cations": {"Nb": {"anions_around": 5.467, "median_bond_angstrom": 1.994}, "Si": {"anions_around": 4.0, "median_bond_angstrom": 1.624}}, "largest_force_left_ev_angstrom": 0.046, "structure_from_learned_potential": {"lattice_angstrom": [[11.738, 0.0, 0.0], [0.0, 11.738, 0.0], [0.0, 0.0, 11.738]], "sites_fractional": [["Si", 0.69, 0.7678, 0.6316], ["O", 0.6136, 0.3466, 0.3405], ["O", 0.7305, 0.7054, 0.5149], ["Si", 0.6282, 0.0794, 0.1674], ["Nb", 0.9104, 0.1334, 0.8963], ["Si", 0.035, 0.7118, 0.6309], ["O", 0.4407, 0.405, 0.1987], ["Si", 0.3602, 0.5451, 0.9667], ["Nb", 0.0424, 0.4468, 0.2863], ["O", 0.3479, 0.0366, 0.9637], ["Nb", 0.7671, 0.511, 0.237], ["O", 0.157, 0.7607, 0.5975], ["O", 0.9566, 0.7134, 0.5156], ["Nb", 0.8975, 0.977, 0.1773], ["Si", 0.5269, 0.3951, 0.8407], ["Nb", 0.2306, 0.7917, 0.4513], ["O", 0.8415, 0.783, 0.9526], ["O", 0.2472, 0.6334, 0.4051], ["Si", 0.4555, 0.891, 0.5983], ["O", 0.6219, 0.4723, 0.7771], ["O", 0.9108, 0.9703, 0.8158], ["O", 0.5052, 0.9974, 0.5224], ["N", 0.2211, 0.1539, 0.8352], ["Si", 0.0001, 0.3382, 0.0092], ["O", 0.8678, 0.8429, 0.2932], ["O", 0.7585, 0.1401, 0.8378], ["Nb", 0.899, 0.2181, 0.3363], ["O", 0.9458, 0.9812, 0.5876], ["O", 0.7336, 0.9901, 0.1725], ["N", 0.9957, 0.8392, 0.1175], ["O", 0.5149, 0.0191, 0.1175], ["O", 0.3073, 0.508, 0.6058], ["N", 0.3923, 0.9723, 0.7044], ["O", 0.7244, 0.6684, 0.7206], ["Si", 0.4765, 0.9932, 0.9878], ["Si", 0.772, 0.2675, 0.0896], ["O", 0.5293, 0.2118, 0.4914], ["O", 0.7449, 0.5803, 0.9247], ["N", 0.2851, 0.2732, 0.0903], ["O", 0.4111, 0.6624, 0.0181], ["Nb", 0.1523, 0.0035, 0.2824], ["O", 0.7611, 0.2034, 0.4258], ["O", 0.2332, 0.1251, 0.3527], ["N", 0.9374, 0.0228, 0.018], ["Si", 0.52, 0.7331, 0.9719], ["Si", 0.3064, 0.3983, 0.1606], ["O", 0.0448, 0.6066, 0.2596], ["O", 0.5673, 0.0527, 0.9054], ["O", 0.0341, 0.3979, 0.1286], ["O", 0.2786, 0.4976, 0.0671], ["Nb", 0.1058, 0.556, 0.8414], ["O", 0.5976, 0.1277, 0.2919], ["O", 0.0847, 0.4828, 0.4605], ["Nb", 0.2526, 0.9988, 0.8015], ["N", 0.845, 0.1996, 0.197], ["O", 0.128, 0.9412, 0.458], ["Si", 0.1649, 0.2217, 0.4262], ["N", 0.0917, 0.1597, 0.5338], ["O", 0.2004, 0.3699, 0.7429], ["N", 0.3644, 0.8236, 0.5095], ["O", 0.3065, 0.1853, 0.6286], ["N", 0.9894, 0.0536, 0.2932], ["O", 0.1836, 0.0473, 0.1326], ["Nb", 0.9367, 0.7252, 0.2173], ["N", 0.1441, 0.9103, 0.8987], ["O", 0.9702, 0.7946, 0.7215], ["O", 0.1462, 0.0051, 0.677], ["O", 0.7359, 0.3952, 0.1294], ["O", 0.8765, 0.513, 0.5465], ["Si", 0.0075, 0.471, 0.5808], ["Si", 0.7648, 0.6879, 0.0103], ["Si", 0.076, 0.0187, 0.5588], ["Si", 0.3102, 0.4518, 0.733], ["N", 0.8674, 0.2804, 0.9824], ["O", 0.0646, 0.6816, 0.9137], ["Nb", 0.1373, 0.2264, 0.6917], ["Si", 0.5216, 0.4426, 0.303], ["O", 0.0045, 0.1787, 0.7752], ["Nb", 0.2803, 0.4842, 0.4488], ["O", 0.4349, 0.4789, 0.4041], ["Nb", 0.9986, 0.8703, 0.9416], ["O", 0.0203, 0.3471, 0.6326], ["O", 0.216, 0.8583, 0.2907], ["O", 0.7652, 0.8796, 0.6609], ["Nb", 0.4509, 0.1249, 0.6115], ["O", 0.6117, 0.5442, 0.2688], ["O", 0.426, 0.3782, 0.7475], ["Si", 0.8454, 0.6353, 0.4865], ["O", 0.569, 0.1591, 0.7128], ["N", 0.2805, 0.5479, 0.8422], ["O", 0.5844, 0.2812, 0.8883], ["O", 0.4763, 0.8605, 0.9581], ["O", 0.0697, 0.2188, 0.9904], ["O", 0.0674, 0.2777, 0.3405], ["O", 0.5581, 0.8031, 0.6324], ["Si", 0.6243, 0.2174, 0.3928], ["O", 0.5506, 0.6738, 0.8507], ["O", 0.6616, 0.1846, 0.0796], ["O", 0.0322, 0.4333, 0.9133], ["Si", 0.661, 0.5972, 0.8171], ["Si", 0.6225, 0.1577, 0.8393], ["Nb", 0.2252, 0.1552, 0.0146], ["N", 0.8879, 0.4004, 0.3103], ["O", 0.6361, 0.7309, 0.0474], ["O", 0.469, 0.4608, 0.9471], ["O", 0.8345, 0.6184, 0.3504], ["O", 0.2469, 0.3235, 0.4681], ["N", 0.8247, 0.6299, 0.1324], ["N", 0.0498, 0.5749, 0.6828], ["O", 0.2284, 0.4314, 0.2733], ["Si", 0.8946, 0.9095, 0.6933]]}, "structure_after_r2scan": {"lattice_angstrom": [[11.519, 0.21, 0.109], [0.21, 11.734, 0.012], [0.109, 0.012, 11.941]], "sites_fractional": [["Si", 0.6933, 0.7682, 0.6386], ["O", 0.6084, 0.3347, 0.3326], ["O", 0.734, 0.7146, 0.5188], ["Si", 0.623, 0.0804, 0.1673], ["Nb", 0.9124, 0.1358, 0.8985], ["Si", 0.037, 0.7112, 0.6243], ["O", 0.4415, 0.4072, 0.1925], ["Si", 0.3526, 0.5491, 0.9633], ["Nb", 0.0438, 0.4445, 0.2822], ["O", 0.348, 0.0368, 0.9613], ["Nb", 0.7672, 0.5149, 0.238], ["O", 0.1618, 0.7581, 0.5941], ["O", 0.9628, 0.7116, 0.5081], ["Nb", 0.898, 0.9812, 0.1777], ["Si", 0.5301, 0.3998, 0.8399], ["Nb", 0.2352, 0.7916, 0.45], ["O", 0.8359, 0.7892, 0.9582], ["O", 0.2493, 0.6326, 0.4026], ["Si", 0.4573, 0.8863, 0.5976], ["O", 0.6347, 0.4702, 0.7839], ["O", 0.9121, 0.9711, 0.8173], ["O", 0.5161, 0.9904, 0.5273], ["N", 0.2211, 0.1542, 0.8357], ["Si", 0.9923, 0.3413, 0.0093], ["O", 0.8681, 0.8493, 0.2913], ["O", 0.7608, 0.1436, 0.8392], ["Nb", 0.8994, 0.2155, 0.3316], ["O", 0.9439, 0.9861, 0.5921], ["O", 0.733, 0.9897, 0.1658], ["N", 0.9969, 0.8358, 0.1157], ["O", 0.5111, 0.0206, 0.1163], ["O", 0.3017, 0.5075, 0.6056], ["N", 0.392, 0.9698, 0.7013], ["O", 0.7343, 0.6651, 0.7211], ["Si", 0.4791, 0.9934, 0.988], ["Si", 0.7666, 0.269, 0.0943], ["O", 0.5299, 0.2065, 0.4922], ["O", 0.7586, 0.5826, 0.9245], ["N", 0.2856, 0.2733, 0.0864], ["O", 0.3995, 0.6689, 0.0083], ["Nb", 0.1586, 0.0058, 0.285], ["O", 0.7608, 0.1955, 0.4216], ["O", 0.2396, 0.1226, 0.3565], ["N", 0.937, 0.0248, 0.0197], ["Si", 0.5176, 0.7304, 0.9708], ["Si", 0.3061, 0.3985, 0.1549], ["O", 0.0462, 0.6037, 0.2604], ["O", 0.5717, 0.0535, 0.9083], ["O", 0.0287, 0.3969, 0.1272], ["O", 0.2748, 0.5005, 0.0658], ["Nb", 0.096, 0.5552, 0.8375], ["O", 0.5923, 0.1176, 0.2943], ["O", 0.0854, 0.483, 0.4594], ["Nb", 0.2536, 0.9987, 0.8019], ["N", 0.843, 0.1961, 0.1959], ["O", 0.1307, 0.9434, 0.4612], ["Si", 0.1668, 0.2207, 0.429], ["N", 0.0947, 0.1602, 0.5369], ["O", 0.2007, 0.37, 0.7454], ["N", 0.3709, 0.8235, 0.5043], ["O", 0.3095, 0.1857, 0.6328], ["N", 0.9916, 0.0537, 0.2936], ["O", 0.1867, 0.0519, 0.1368], ["Nb", 0.938, 0.7273, 0.2181], ["N", 0.1437, 0.9109, 0.8986], ["O", 0.9689, 0.7946, 0.7132], ["O", 0.1461, 0.0069, 0.6801], ["O", 0.734, 0.3991, 0.1346], ["O", 0.8746, 0.516, 0.5445], ["Si", 0.0077, 0.4727, 0.5792], ["Si", 0.7659, 0.6881, 0.0134], ["Si", 0.077, 0.0206, 0.563], ["Si", 0.3082, 0.4536, 0.7325], ["N", 0.8602, 0.2822, 0.9849], ["O", 0.0568, 0.6835, 0.9077], ["Nb", 0.1392, 0.2272, 0.6929], ["Si", 0.5189, 0.437, 0.2987], ["O", 0.0034, 0.1822, 0.7759], ["Nb", 0.2756, 0.483, 0.4524], ["O", 0.4308, 0.4687, 0.4016], ["Nb", 0.997, 0.8708, 0.9451], ["O", 0.0224, 0.3491, 0.6314], ["O", 0.218, 0.8569, 0.2915], ["O", 0.7608, 0.8828, 0.6696], ["Nb", 0.4572, 0.1206, 0.6119], ["O", 0.6078, 0.5408, 0.2751], ["O", 0.4327, 0.3876, 0.7444], ["Si", 0.8476, 0.6387, 0.4834], ["O", 0.5716, 0.1537, 0.7144], ["N", 0.2732, 0.5483, 0.8409], ["O", 0.5787, 0.2804, 0.8875], ["O", 0.4821, 0.8617, 0.9565], ["O", 0.0656, 0.2204, 0.9888], ["O", 0.0682, 0.2758, 0.343], ["O", 0.5564, 0.7954, 0.6412], ["Si", 0.6222, 0.2092, 0.3897], ["O", 0.5571, 0.6724, 0.8526], ["O", 0.6535, 0.1903, 0.087], ["O", 0.0232, 0.4355, 0.9138], ["Si", 0.6728, 0.5955, 0.8195], ["Si", 0.6221, 0.1575, 0.8393], ["Nb", 0.2243, 0.1561, 0.0149], ["N", 0.8853, 0.4004, 0.3102], ["O", 0.6297, 0.7195, 0.0509], ["O", 0.4678, 0.4663, 0.944], ["O", 0.8316, 0.622, 0.3505], ["O", 0.2488, 0.3205, 0.4675], ["N", 0.8273, 0.6333, 0.1347], ["N", 0.0486, 0.5752, 0.6785], ["O", 0.2256, 0.4253, 0.2687], ["Si", 0.8929, 0.9134, 0.6963]]}, "run_times": ["r²SCAN and HSE06 on the channel's crystal in our DFT code (4 atoms): 11 s on 16 vCPUs (Intel Xeon).", "melt, quench and vibrations of the glass with PET-MAD, 6 runs (111 atoms): 1,052 to 2,644 s each on 4 vCPUs (AMD EPYC, Intel Xeon).", "r²SCAN relaxation of the glass in our DFT code, 6 runs (111 atoms): 188 to 698 s each on 16 vCPUs (AMD EPYC).", "levels of the glass in our DFT code, once with HSE06 and twice with dielectric-dependent PBE0, 6 runs (111 atoms): 223 to 380 s each on 16 vCPUs (AMD EPYC).", "melt and quench of the insulator on the channel with PET-MAD, 10 runs (296 atoms): 848 to 4,477 s each on 16 vCPUs (AMD EPYC, Intel Xeon).", "r²SCAN relaxation of the stack in our DFT code, 10 runs (386 atoms): 405 to 995 s each on 16 vCPUs (AMD EPYC, Intel Xeon)."]}